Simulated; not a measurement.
{"formula": "EuSeO4", "space_group": "Cmcm", "property": "Bader charges", "method": {"name": "r²SCAN, with Bader's analysis of the density", "program": "our DFT code", "known_error": "In our tests on over 100 crystals, our DFT code's and VASP's mean charges of an element differed by 0.01 e in the median, and by about 0.3 e at most, in perchlorates, where our DFT code's match a calculation with all the electrons."}, "notes": ["A Bader charge is not an oxidation state: in a salt it's usually smaller, and in an alloy it also counts how the atoms share the space.", "Our own script averages the atoms' charges, and gives any maximum of the density on a bond between two like atoms of a non-metal or metalloid to those atoms.", "Electrons between the atoms, as in an electride, count as an atom's unless the density has a maximum there.", "The remaining notes are on the crystal's structure and ground state.", "r²SCAN can make the volume of a compound of divalent Eu 5% too small.", "r²SCAN can choose the wrong magnetic order in a metal."], "caution": "The crystal's structure or ground state is in some doubt; see the notes after the results.", "structure": {"cell": {"a": 5.695, "b": 8.231, "c": 8.318}, "sites": [["Eu", "4a", 0, 0, 0], ["Se", "4c", 0, 0.3943, 0.25], ["O", "8f", 0, 0.2917, 0.0799], ["O", "8g", 0.2429, 0.5065, 0.25]], "relaxed_in": "r²SCAN", "starting_structure": "a calculated one from the Materials Project"}, "values": {"mean_charges_e": {"Eu": 1.75, "Se": 2.92, "O": -1.17}, "mean_basin_volumes_Å3": {"Eu": 19.4, "Se": 8.7, "O": 17.0}}, "ground_state": {"method": "r²SCAN", "program": "our DFT code", "energy_above_hull_meV_per_atom": 119, "magnetic_order": "ferromagnetic", "kind_of_order_is_decided_in_this_method": false}, "notes_on_the_results": {"notes": ["The remaining notes are on the crystal's structure and ground state.", "Another structure of this formula, one built by analogy with a form of CaSeO₄, in space group I4_1/a, lies 63 meV per atom below the crystal.", "Going by its formulas, the lowest mixture of competing phases holds more trivalent Eu than the crystal does. r²SCAN binds that ion too weakly, and so puts the crystal too low against that mixture.", "The magnetic order is undecided, since the lowest states are too close to rank with confidence.", "r²SCAN puts europium's filled 4f states too high, which often closes a gap, and then makes its magnetic order unreliable. In that functional the crystal's electrons nearly fill whole bands, so the real one may well be a semiconductor."]}, "run_times": {"this_property": ["Our DFT code, r²SCAN single point with Bader charges (12 atoms, 480 k-points, spin-polarised): 48 s on 16 vCPUs (Intel Xeon)."]}}